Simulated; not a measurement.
{"formula": "MgGaAlSe4", "space_group": "I-4", "property": "Seebeck coefficient against doping and temperature", "of": {"carriers": "holes"}, "method": {"name": "Boltzmann equation at a constant relaxation time, on HSE06's bands with spin–orbit coupling, as our own script fitted them to its levels and r²SCAN's", "program": "The DFT code and BoltzTraP2 26.3.1", "known_error": "In our only tests with gaps over 1 eV in r²SCAN, on three oxides and TiCoSb, whose gaps reach 2.2 eV, it fell short of all 14 measured coefficients, typically by a third."}, "notes": ["BoltzTraP2 interpolated the bands from 265 k-points that symmetry leaves distinct, and misses further points near the edges by about 1 meV.", "Each mass is that of one parabolic band with as many holes and the same conductivity or Seebeck coefficient.", "The values without an axis are for grains of all orientations side by side.", "While one sign of carrier conducts, the coefficient depends on how the relaxation time changes with energy, and not on its length. The second set of values has scattering in proportion to the density of states, which in doped crystals missed measurements by more, nearly always falling short, and sometimes had the wrong sign.", "Doping only moves the Fermi level in the static crystal's bands, which is crude at 10²¹ per cm³. Phonon drag and polarons are left out, and whether the crystal can be so doped or so heated isn't calculated.", "The remaining notes are on the crystal's structure and ground state.", "The gap in r²SCAN+rVV10 is typically 20 to 30% too narrow, by our tests."], "caution": "Some of these results are doubtful; see the notes after them.", "structure": {"cell": {"a": 5.729, "c": 10.701}, "sites": [["Mg", "2a", 0, 0, 0], ["Ga", "2b", 0, 0, 0.5], ["Al", "2c", 0, 0.5, 0.25], ["Se", "8g", 0.2335, 0.2419, 0.636]], "relaxed_in": "r²SCAN+rVV10", "starting_structure": "a calculated one, made by putting other elements into a structure from the Materials Project or the Crystallography Open Database and relaxing it with the learned potential PET-OMat"}, "values": {"net_doping_per_cm3": [1e+18, 1e+19, 1e+20, 1e+21], "seebeck_coefficient_microvolt_per_K": {"300 K": [611, 414, 226, 89], "600 K": [720, 522, 326, 151], "900 K": [775, 576, 379, 190]}, "seebeck_coefficient_with_scattering_by_density_of_states_microvolt_per_K": {"300 K": [534, 337, 156, 28], "600 K": [638, 440, 246, 78], "900 K": [704, 506, 310, 130]}, "seebeck_coefficient_by_axis_microvolt_per_K": {"a": {"300 K": [606, 409, 221, 83], "600 K": [711, 513, 317, 141], "900 K": [765, 567, 370, 181]}, "c": {"300 K": [621, 424, 235, 99], "600 K": [735, 537, 342, 166], "900 K": [789, 590, 393, 203]}}, "conductivity_over_relaxation_time_1e18_per_ohm_m_s": {"300 K": [0.022, 0.22, 2.1, 18], "600 K": [0.017, 0.17, 1.7, 15], "900 K": [0.014, 0.14, 1.3, 12]}, "conductivity_over_relaxation_time_by_axis_1e18_per_ohm_m_s": {"a": {"300 K": [0.022, 0.22, 2.1, 17], "600 K": [0.016, 0.16, 1.6, 13], "900 K": [0.012, 0.12, 1.2, 10]}, "c": {"300 K": [0.022, 0.22, 2.2, 21], "600 K": [0.02, 0.2, 1.9, 18], "900 K": [0.016, 0.16, 1.6, 15]}}, "fermi_level_below_the_valence_band_top_eV": {"300 K": [-0.11, -0.05, 0.01, 0.12], "600 K": [-0.3, -0.18, -0.06, 0.09], "900 K": [-0.51, -0.34, -0.15, 0.04]}, "conductivity_mass_in_electron_masses": {"300 K": [1.3, 1.3, 1.3, 1.6], "600 K": [1.6, 1.6, 1.6, 1.9], "900 K": [2.1, 2.1, 2.1, 2.4]}, "seebeck_mass_in_electron_masses": {"300 K": [2.5, 2.5, 2.6, 3.1], "600 K": [2.9, 2.9, 2.9, 3.1], "900 K": [2.9, 2.9, 2.9, 2.9]}, "highest_power_factor_over_relaxation_time_1e10_W_per_m_K2_s": {"300 K": 15, "600 K": 34, "900 K": 43}, "doping_at_that_power_factor_per_cm3": {"300 K": 6e+20, "600 K": 9e+20, "900 K": 1e+21}, "seebeck_coefficient_at_that_power_factor_microvolt_per_K": {"300 K": 110, "600 K": 158, "900 K": 190}, "gap_of_these_bands_eV": 3.13}, "ground_state": {"method": "r²SCAN+rVV10", "program": "dft", "energy_above_hull_meV_per_atom": 1, "magnetic_order": "none"}, "notes_on_the_results": {"notes": ["The bands are r²SCAN's, corrected by a fit to HSE06's own levels at 42 k-points. Near the edges the fit misses a point that is left out of it by about 1 meV, on average.", "The bands have a gap of 3.13 eV, against a gap of 2.73 eV in r²SCAN with spin–orbit coupling.", "Within 0.3 eV of their top, the valence bands have maxima at Γ (one valley) and at Γ (one valley, 0.02 eV lower).", "The highest power factor is sought among the dopings of 10¹⁷ to 10²¹ per cm³ that give the coefficient the carriers' own sign, and leave the Fermi level within 0.5 eV of the gap. At 900 K it is still rising at one of those limits."]}, "run_times": {"this_property": ["r²SCAN single point, 2 runs (7 atoms): 10 s (4×4×4 k-mesh) and 19 s (245 k-points) on 4 vCPUs (AMD EPYC).", "r²SCAN single point with band energies, 2 runs (7 atoms, 4×4×4 k-mesh): 12 s (bands at 18 k-points) and 19 s (bands at 62 k-points) on 4 vCPUs (AMD EPYC).", "r²SCAN+SOC single point with band energies, 3 runs (7 atoms, 4×4×4 k-mesh): from 11 s (bands at 39 k-points) to 36 s (bands at 147 k-points) on 16 vCPUs (AMD EPYC), summing to 79 s.", "r²SCAN+SOC single point with band energies, 2 runs (7 atoms, 4×4×4 k-mesh): 11 s (bands at 4 k-points) and 20 s (bands at 6 k-points) on 4 vCPUs (AMD EPYC).", "Gaussian-process model of a hybrid's correction to the bands, 3 runs: 2 s each on 4 vCPUs (Intel Xeon), summing to 6 s.", "HSE06+SOC single point with band energies, 2 runs (7 atoms, 3×3×3 k-mesh, light settings): 94 s (bands at 16 k-points) and 1.8 min (bands at 20 k-points) on 16 vCPUs (AMD EPYC).", "BoltzTraP2, band interpolation and Boltzmann transport (7 atoms, 14 bands, 265 irreducible k-points): 6 s on 4 vCPUs (Intel Xeon).", "BoltzTraP2, band interpolation and search for valleys (7 atoms, 14 bands, 265 irreducible k-points): 3 s on 4 vCPUs (Intel Xeon).", "Together these used 82 vCPU-minutes."]}}